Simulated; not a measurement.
{"formula": "Na4Y3NpS8", "space_group": "R-3m", "property": "Bader charges", "method": {"name": "r²SCAN, with Bader's analysis of the density", "program": "our DFT code", "known_error": "In our tests on over 100 crystals, our DFT code's and VASP's mean charges of an element differed by 0.01 e in the median, and by about 0.3 e at most, in perchlorates, where our DFT code's match a calculation with all the electrons."}, "notes": ["A Bader charge is not an oxidation state: in a salt it's usually smaller, and in an alloy it also counts how the atoms share the space.", "Our own script averages the atoms' charges, and gives any maximum of the density on a bond between two like atoms of a non-metal or metalloid to those atoms.", "The values leave out spin–orbit coupling.", "The remaining notes are on the crystal's structure and ground state.", "A partly filled 5f shell has several states in r²SCAN, and a calculation can end in one that is up to 0.1 eV per atom above the lowest, with another gap and another ranking of the magnetic orders.", "The ground state's moments on neptunium are the spins alone, without the orbital moments that spin–orbit coupling brings. The real moments on neptunium, and their order, may be quite different, or they may vanish.", "r²SCAN puts the filled 5f levels of neptunium too high and the empty ones too low, so the real gap may be much wider than r²SCAN's.", "With spin–orbit coupling a gap in r²SCAN is usually too narrow, so it needn't be nearer the real one than the gap without.", "r²SCAN can choose the wrong magnetic order, or give one to a crystal that really has none."], "caution": "The crystal's structure or ground state is in some doubt; see the notes after the results.", "structure": {"cell": {"a": 8.02, "c": 19.84}, "sites": [["Na", "3a", 0, 0, 0], ["Na", "9e", 0.5, 0, 0], ["Y", "9d", 0.5, 0, 0.5], ["Np", "3b", 0, 0, 0.5], ["S", "6c", 0, 0, 0.2427], ["S", "18h", 0.1637, 0.8363, 0.0901]], "relaxed_in": "r²SCAN", "starting_structure": "a calculated one from the Alexandria database"}, "values": {"mean_charges_e": {"Na": 0.87, "Y": 2.03, "Np": 1.89, "S": -1.43}, "mean_basin_volumes_Å3": {"Na": 9.4, "Y": 14.5, "Np": 20.6, "S": 33.3}}, "ground_state": {"method": "r²SCAN", "program": "our DFT code", "energy_above_hull_meV_per_atom": 3, "magnetic_order": "ferromagnetic", "kind_of_order_is_decided_in_this_method": false}, "notes_on_the_results": {"notes": ["The remaining notes are on the crystal's structure and ground state.", "The magnetic order is undecided, since the lowest states are too close to rank with confidence.", "The gap depends on the order: in r²SCAN and on the same k-points, another state, with opposed spins and no net moment, has a gap that is 0.06 eV wider."]}, "run_times": {"this_property": ["Our DFT code, r²SCAN single point with Bader charges (16 atoms, 128 k-points, spin-polarised): 18 s on 16 vCPUs (AMD EPYC)."]}}